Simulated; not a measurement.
{"formula": "C18H12O4S4", "space_group": "P-1", "property": "refractive index and optical absorption", "method": {"name": "r²SCAN+rVV10 by independent particles, moved to HSE06's gap, without excitons, local fields, phonons or spin–orbit coupling", "program": "dft", "known_error": "In our tests on three crystals of molecules or rare-gas atoms the refractive index was 6 to 9% too high, partly because their relaxed cells are denser than the measured ones."}, "notes": ["Local fields, which are strong in a molecule or a molecular ion, would lower the index most along its bonds, and can halve the birefringence, though they hardly changed a carbonate's.", "The onsets rest on HSE06's gap, which is too narrow in such crystals, and leave out excitons, which lower a real edge and so take back much of that error, or reverse it. In our two tests, that gap lay 0.3 and 0.4 eV above the measured edge of absorption.", "Coordinates of k are in the reciprocal axes of the conventional cell.", "The remaining notes are on the crystal's structure and ground state.", "In a crystal of molecules, the gap in r²SCAN+rVV10 was typically 35 to 45% narrower than by G₀W₀ in our tests."], "structure": {"cell": {"a": 6.011, "b": 7.167, "c": 10.458, "alpha": 73.2, "beta": 86.38, "gamma": 69.71}, "sites": [["C", "2i", 0.0399, 0.395, 0.1778], ["C", "2i", 0.0604, 0.1825, 0.2089], ["C", "2i", 0.0947, 0.8907, 0.852], ["C", "2i", 0.2128, 0.4248, 0.2395], ["C", "2i", 0.2533, 0.0522, 0.2957], ["C", "2i", 0.3387, 0.8314, 0.3635], ["C", "2i", 0.3976, 0.4935, 0.5339], ["C", "2i", 0.4186, 0.7835, 1.0033], ["C", "2i", 0.4297, 0.3006, 0.6296], ["H", "2i", 0.0949, 0.4796, 0.8898], ["H", "2i", 0.2359, 0.5702, 0.2327], ["H", "2i", 0.2929, 0.2561, 0.6898], ["H", "2i", 0.3193, 0.8814, 0.0648], ["H", "2i", 0.4637, 0.3638, 0.935], ["H", "2i", 0.482, 0.1364, 0.0689], ["O", "2i", 0.0776, 0.0709, 0.8338], ["O", "2i", 0.2595, 0.7305, 0.9353], ["S", "2i", 0.161, 0.7201, 0.4763], ["S", "2i", 0.4019, 0.1951, 0.3363]], "relaxed_in": "r²SCAN+rVV10", "starting_structure": "a measured one from the Crystallography Open Database"}, "values": {"refractive_index_at_long_wavelengths": 1.97, "electronic_permittivity": 3.89, "refractive_index_at_589_nm": 2.09, "refractive_index_at_589_nm_by_polarisation": {"at 25° from c": 1.74, "at 24° from a": 2.06, "at 47° from b": 2.41}, "birefringence_at_long_wavelengths": 0.507, "birefringence_at_589_nm": 0.668, "abbe_number": 8.9, "onset_of_direct_absorption_at_1_per_μm_eV": 3.17, "onset_above_band_gap_eV": 0.21, "onset_of_direct_absorption_at_10_per_μm_eV": 3.21, "direct_absorption_at_589_nm_per_μm": 0, "efficiency_of_an_ideal_solar_cell_0.5_μm_thick_by_direct_absorption_percent": 2.7}, "ground_state": {"method": "r²SCAN+rVV10", "program": "dft", "energy_above_hull_meV_per_atom": 232, "magnetic_order": "none"}, "notes_on_the_results": {"notes": ["Every transition is moved up by 0.65 eV, which makes the least direct gap 3.17 eV, as in HSE06. The band gap in HSE06 is 2.97 eV, and without phonons nothing is absorbed between the two.", "The transition across r²SCAN+rVV10's least direct gap, at the zone-boundary point k = (0.5, 0.5, 0.5), is allowed: its Kane energy 2|p|²/m is 1.59 eV, as a mean over polarisations.", "Some polarisation reaches 1 per μm at 3.17 eV, and at 3.71 eV all of them do, a spread of 0.53 eV. The first polarisation lies at 44° from b and the last at 20° from c, 82° apart.", "Up to 10 eV, the mean ε₂, smoothed by 0.1 eV, has 5 peaks, of which the lowest in energy and the most prominent are 5.1 at 3.4 eV, 3.6 at 5.0 eV, 3.0 at 6.3 eV and 2.3 at 7.1 eV.", "Sunlight (AM1.5G) offers 2.0 mA/cm² above the band gap of 2.97 eV, of which a film 500 nm thick on a mirror, with no reflection at its front, absorbs 1.1 by direct transitions. With only the radiative loss of a perfect absorber with that gap, a film's efficiency would be 2.7%."]}, "run_times": {"this_property": ["HSE06 single point with band energies (38 atoms, 24 k-points, bands at 6 k-points): 40 s on 16 vCPUs (Intel Xeon).", "r²SCAN+rVV10 single point with independent-particle optics (38 atoms, 60 k-points, 162 bands, k·p interpolation between the k-points): 48 s on 16 vCPUs (Intel Xeon).", "r²SCAN+rVV10 single point with independent-particle optics (38 atoms, 60 k-points, 1 k-point for the optics, 55 empty bands): 37 s on 16 vCPUs (Intel Xeon).", "Together these used 33 vCPU-minutes."]}}